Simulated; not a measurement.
{"formula": "C12H8Br2CuN2O5", "space_group": "P-1", "property": "refractive index and optical absorption", "method": {"name": "r²SCAN+rVV10 by independent particles, moved to HSE06's gap, without excitons, local fields, phonons or spin–orbit coupling", "program": "dft", "known_error": "We have no test on magnets, and in our tests on 54 other crystals with direct gaps over 1.2 eV, it missed the refractive index measured below the gap by 3% on average."}, "notes": ["The onsets share the error of HSE06's gap. In our tests on nine magnetic oxides of copper, HSE06's gap was always wider than the measured one, by 1.4 eV on average.", "The remaining notes are on the crystal's structure and ground state.", "r²SCAN binds monovalent Cu in oxides too weakly against divalent Cu and the metal, by about 0.1 eV for each Cu atom in our test against measurement. So it makes Cu₂O unstable against CuO and Cu, though the real one is stable.", "Without a U, the gap in r²SCAN+rVV10 of a compound with moments on an open d shell can be several times too narrow.", "r²SCAN+rVV10 can choose the wrong magnetic order, or give one to a crystal that really has none."], "caution": "Some of these results are doubtful; see the notes after them.", "structure": {"cell": {"a": 6.765, "b": 8.934, "c": 11.436, "alpha": 87.28, "beta": 84.48, "gamma": 76}, "sites": [["N", "2i", 0.1168, 0.3037, 0.3347], ["N", "2i", 0.2585, 0.0631, 0.1259], ["H", "2i", 0.1068, 0.7938, 0.4079], ["H", "2i", 0.1521, 0.4727, 0.8981], ["H", "2i", 0.1506, 0.3254, 0.668], ["H", "2i", 0.2675, 0.5385, 0.7855], ["H", "2i", 0.2479, 0.8871, 0.874], ["H", "2i", 0.3761, 0.6522, 0.0007], ["H", "2i", 0.3877, 0.4317, 0.5227], ["H", "2i", 0.4448, 0.6929, 0.207], ["Cu", "2i", 0.133, 0.2984, 0.1616], ["C", "2i", -0.0055, 0.2459, 0.4123], ["C", "2i", -0.0026, 0.2545, 0.533], ["C", "2i", 0.1409, 0.3219, 0.574], ["C", "2i", 0.1668, 0.185, 0.9386], ["C", "2i", 0.232, 0.0409, 0.0128], ["C", "2i", 0.255, 0.3708, 0.3749], ["C", "2i", 0.2728, 0.8962, 0.9651], ["C", "2i", 0.2728, 0.3799, 0.4935], ["C", "2i", 0.3367, 0.9385, 0.1893], ["C", "2i", 0.3447, 0.7671, 0.0353], ["C", "2i", 0.3809, 0.7886, 0.1497], ["C", "2i", 0.3918, 0.4295, 0.2812], ["O", "2i", 0.1531, 0.5647, 0.8476], ["O", "2i", 0.1451, 0.3125, 0.9929], ["O", "2i", 0.1455, 0.1761, 0.8342], ["O", "2i", 0.3605, 0.4127, 0.176], ["O", "2i", 0.4745, 0.5104, 0.6862], ["Br", "2i", 0.1761, 0.8662, 0.6466], ["Br", "2i", 0.4069, 0.9626, 0.343]], "relaxed_in": "r²SCAN+rVV10", "starting_structure": "a measured one from the Crystallography Open Database"}, "values": {"refractive_index_at_long_wavelengths": 1.76, "electronic_permittivity": 3.1, "refractive_index_at_589_nm": 1.79, "refractive_index_at_589_nm_by_polarisation": {"at 40° from a": 1.63, "at 32° from b": 1.78, "at 23° from c": 1.96}, "birefringence_at_long_wavelengths": 0.3, "birefringence_at_589_nm": 0.323, "abbe_number": 32, "onset_of_direct_absorption_at_1_per_μm_eV": 3.86, "onset_above_band_gap_eV": 0.02, "onset_of_direct_absorption_at_10_per_μm_eV": 5.47, "direct_absorption_at_589_nm_per_μm": 0, "efficiency_of_an_ideal_solar_cell_0.5_μm_thick_by_direct_absorption_percent": 0.1}, "ground_state": {"method": "r²SCAN+rVV10", "program": "dft", "energy_above_hull_meV_per_atom": 265, "magnetic_order": "antiferromagnetic", "kind_of_order_is_decided_in_this_method": false}, "notes_on_the_results": {"notes": ["Every transition is moved up by 2.26 eV, which makes the least direct gap 3.86 eV, as in HSE06. That is also its band gap, to within 0.02 eV.", "The transition across r²SCAN+rVV10's least direct gap, at Γ, is weak: its Kane energy 2|p|²/m is 0.02 eV, as a mean over polarisations. The first transition at that point whose mean Kane energy is 1 eV or more lies 2.82 eV higher.", "Some polarisation reaches 1 per μm at 3.86 eV, but from 3.93 to 4.09 eV none does, and only at 4.96 eV do they all. The first polarisation lies at 38° from a and the last at 28° from b, 70° apart. In between, the strongest absorption falls back to 0.00 per μm, at 3.99 eV.", "Up to 11 eV, the mean ε₂, smoothed by 0.1 eV, has 5 peaks, of which the lowest in energy and the most prominent are 0.43 at 4.7 eV, 2.9 at 6.2 eV, 4.5 at 7.0 eV and 2.9 at 8.1 eV.", "The shift exceeds the gap that it corrects, so the strength of the absorption near the edge is uncertain. Where that absorption is strong, the index is uncertain too, even at long wavelengths. In a magnet one shift for all transitions is crude, and those within an ion's own shell, which colour many such crystals, are missing. Local fields, which are strong in a molecule or a molecular ion, would lower the index most along its bonds, and can halve the birefringence, though they hardly changed a carbonate's.", "A weaker band lies below the main absorption, and the onset at 1 per μm may be either's.", "The remaining notes are on the crystal's structure and ground state.", "Its volume ends 5% smaller than in the measured structure from which it began. The calculation leaves out thermal and zero-point expansion.", "The magnetic order is undecided, since the lowest states are too close to rank with confidence.", "The gap depends on the order: in r²SCAN+rVV10 and on the same k-points, another state, with a net moment of 1.0 μB per formula unit, has a gap that is 0.06 eV narrower."]}, "run_times": {"this_property": ["HSE06 single point with band energies (60 atoms, 12 k-points, bands at 6 k-points, spin-polarised): 98 s on 32 vCPUs (Intel Xeon).", "r²SCAN+rVV10 single point with independent-particle optics (60 atoms, 72 k-points, 36-point k-mesh for the optics, 284 bands, k·p interpolation between the k-points, spin-polarised): 6.0 min on 16 vCPUs (Intel Xeon).", "r²SCAN+rVV10 single point with independent-particle optics (60 atoms, 72 k-points, 1 k-point for the optics, 80 empty bands, spin-polarised): 6.5 min on 16 vCPUs (Intel Xeon).", "Together these used 4.2 vCPU-hours."]}}